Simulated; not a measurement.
{"formula": "V5W5Si6", "space_group": "Amm2", "property": "orbital make-up of the electronic states", "method": {"name": "r²SCAN, with Löwdin's projections of the states", "program": "our DFT code", "known_error": "In our tests on 61 crystals, our DFT code and VASP agreed within 0.05 eV on a centre and 1 point on a share nine times in ten, but another choice of orbitals often changes a share by 10 to 60% of itself, and typically moves a centre by 0.1 eV, or by 0.3 for an early metal's d and 0.7 for a metal's p."}, "notes": ["Our DFT code projects the states on free atoms' orbitals, made orthogonal by Löwdin's method, and our own script averages over energy, so counts and shares are approximate.", "A shell's centre is the mean energy of the middle 80% of its filled states, over all its element's atoms, and its marks are the means around their 10% and 90% points. Its count includes its share of the bonds, so a formally empty shell has one too.", "Energies are from the Fermi level, and states are counted down to −17 eV. A shell may have gaps between its marks, so its centre is a mean and needn't be a level. Weight in a distant band can pull a mark far out, and the centre too.", "Densities of states are of both spins, and are converged to about 5%, except beside narrow peaks and in dips. Those at the Fermi level are averaged over about 0.1 eV, so beside a steep edge they take in its tail.", "The rest of the states lies in shells that aren't named, such as most elements' outer s, or in no orbital, as between the atoms. Most metals' empty p shells aren't projected on, so their neighbours' counts and shares take in part of that weight.", "These states are calculated without spin–orbit coupling, which would split W 5d.", "The remaining notes are on the crystal's structure and ground state.", "r²SCAN can give a metal moments that are too large, or that the real one lacks, and can choose the wrong order."], "caution": "The crystal's structure or ground state is in some doubt; see the notes after the results.", "values": {"filled_shells": {"V 3d": {"electrons_per_atom": 4.1, "centre_eV": -2.27, "lower_mark_eV": -5.4, "upper_mark_eV": -0.5}, "W 5d": {"electrons_per_atom": 5.1, "centre_eV": -2.93, "lower_mark_eV": -6.4, "upper_mark_eV": -0.6}, "Si 3p": {"electrons_per_atom": 2.9, "centre_eV": -4.42, "lower_mark_eV": -7.6, "upper_mark_eV": -2.2}}, "states_at_the_fermi_level_per_eV_per_atom": 0.66, "mean_states_per_eV_per_atom_in_ranges_from_the_fermi_level": {"−1.5 to 0 eV": 0.64, "−0.3 to 0 eV": 0.57, "0 to 0.3 eV": 0.54, "0 to 1.5 eV": 0.74}, "shares_at_the_fermi_level_percent": {"V 3d": 51, "W 5d": 39, "Si 3p": 5, "the rest": 6}, "states_at_the_fermi_level_per_eV_per_atom_of_its_element": {"V 3d": 1.07, "W 5d": 0.81, "Si 3p": 0.085}}, "structure": {"cell": {"a": 4.832, "b": 12.405, "c": 7.171}, "sites": [["V", "2a", 0, 0, 0], ["V", "8f", 0.2491, 0.1673, 0.2596], ["W", "2b", 0.5, 0, 0.5195], ["W", "4d", 0, 0.1205, 0.6362], ["W", "4e", 0.5, 0.1196, 0.8798], ["Si", "2a", 0, 0, 0.351], ["Si", "2b", 0.5, 0, 0.1614], ["Si", "4d", 0, 0.1983, 0.9607], ["Si", "4e", 0.5, 0.2019, 0.557]], "relaxed_in": "r²SCAN", "starting_structure": "a calculated one from the Alexandria database"}, "ground_state": {"method": "r²SCAN", "program": "our DFT code", "energy_above_hull_meV_per_atom": 0, "magnetic_order": "antiferromagnetic", "kind_of_order_is_decided_in_this_method": false}, "notes_on_the_results": {"notes": ["Within 1.5 eV of the Fermi level the density of states, per eV and atom and averaged over about 0.1 eV, is highest (1.02) at −0.80 eV. It stays above half of that from −1.53 to −0.48 eV, which reaches beyond those 1.5 eV. Within 1.5 eV of the Fermi level it is lowest (0.38) at −0.30 eV.", "The remaining notes are on the crystal's structure and ground state.", "The magnetic order is undecided, since the lowest states are too close to rank with confidence."]}, "run_times": {"this_property": ["Our DFT code, r²SCAN single point with density of states (32 atoms, 144 k-points, 847-point k-mesh for the density of states, spin-polarised): 6.0 min on 16 vCPUs (AMD EPYC)."]}}